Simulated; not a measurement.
{"formula": "BSe", "space_group": "R-3m", "property": "lattice thermal conductivity", "of": {"temperature_K": 600}, "method": {"name": "the phonons' Boltzmann equation with three-phonon, four-phonon and isotope scattering, and wave-like tunnelling between branches, on forces from r²SCAN+rVV10", "program": "The DFT code, phono3py 4.13 and FourPhonon 1.3, with our own scripts for the force constants", "known_error": "In our test of r²SCAN+rVV10 near 300 K on 14 crystals of layers or chains, and none of molecules, it was typically a factor of 1.4 from the measured value, and mostly too high."}, "notes": ["The conductivity is a mean over directions, for the perfect lattice as it is at 0 K, whether or not that survives to this temperature.", "The force constants were fitted to the forces in 108 randomly displaced supercells, with Born charges found by perturbation theory with r²SCAN.", "The strongest bonds set the cubic forces' share, which says little of a loosely held atom.", "The carriers' medians are weighted by the heat that each mode carries, and that of the free path needn't be the product of the other two. These medians follow whichever modes still carry the heat, so more scattering can raise them.", "Branches are counted from the lowest at each wavevector.", "The phonons' mesh has 3,969 wavevectors, and a listed mode's share of the heat is that of all its equivalent wavevectors together. The modes nearest Γ also stand for the longer waves that the mesh misses, so their shares, and those of the lowest frequencies, depend on the mesh.", "The grains' walls are taken to scatter every phonon.", "Wavevectors q are in the reciprocal axes of the conventional cell.", "The remaining notes are on the crystal's structure and ground state.", "The gap in r²SCAN+rVV10 is typically 20 to 30% too narrow, by our tests."], "caution": "Some of these results are doubtful; see the notes after them.", "values": {"conductivity_W_per_m_K": 41, "conductivity_by_axis_W_per_m_K": null, "isotopically_pure_conductivity_W_per_m_K": 59, "conductivity_in_100_nm_grains_W_per_m_K": 23, "frequency_below_which_heat_is_carried_in_100_nm_grains_cm-1": {"50%": 141, "90%": 214}, "percent_of_heat_by_the_lowest_three_branches_in_100_nm_grains": 70, "lattice_thermal_diffusivity_mm2_per_s": 18, "isochoric_heat_capacity_MJ_per_m3_K": 2.3, "heat_carriers": {"median_free_path_nm": 68, "median_speed_km_per_s": 3.1, "median_lifetime_ps": 18, "percent_of_heat_capacity_that_carries_half_the_heat": 5.6}, "frequency_below_which_heat_is_carried_cm-1": {"50%": 126, "90%": 205}, "percent_of_heat_by_frequency_cm-1": {"0 to 25": 2, "25 to 50": 15, "50 to 75": 9, "75 to 100": 9, "100 to 125": 14, "125 to 150": 16, "150 to 175": 13, "175 to 200": 10, "200 to 225": 7, "over 225": 4}, "percent_of_heat_by_branch": {"1": 22, "2": 25, "3": 31, "4": 8, "5": 9, "6": 5, "7 to 12": 2}, "modes_that_carry_the_most_heat": [{"branch": 3, "at": "q = (1/21, 0, 0)", "equivalent_wavevectors": 6, "frequency_cm-1": 41, "speed_km_per_s": 7.2, "lifetime_ps": 64, "percent_of_heat": 1.6}, {"branch": 3, "at": "q = (0, 1/21, 1/3)", "equivalent_wavevectors": 6, "frequency_cm-1": 42, "speed_km_per_s": 7.0, "lifetime_ps": 64, "percent_of_heat": 1.3}, {"branch": 3, "at": "q = (1/21, 0, 1/3)", "equivalent_wavevectors": 6, "frequency_cm-1": 42, "speed_km_per_s": 7.0, "lifetime_ps": 58, "percent_of_heat": 1.2}, {"branch": 2, "at": "q = (1/21, 0, 0)", "equivalent_wavevectors": 6, "frequency_cm-1": 26, "speed_km_per_s": 4.5, "lifetime_ps": 87, "percent_of_heat": 0.9}, {"branch": 3, "at": "q = (0, 1/21, 2/3)", "equivalent_wavevectors": 6, "frequency_cm-1": 44, "speed_km_per_s": 6.5, "lifetime_ps": 51, "percent_of_heat": 0.7}, {"branch": 3, "at": "q = (0, 0, 1/3)", "equivalent_wavevectors": 2, "frequency_cm-1": 15, "speed_km_per_s": 2.7, "lifetime_ps": 550, "percent_of_heat": 0.7}, {"branch": 3, "at": "q = (1/21, 0, 2/3)", "equivalent_wavevectors": 6, "frequency_cm-1": 45, "speed_km_per_s": 6.5, "lifetime_ps": 48, "percent_of_heat": 0.7}, {"branch": 2, "at": "q = (1/21, 0, 1/3)", "equivalent_wavevectors": 6, "frequency_cm-1": 26, "speed_km_per_s": 4.3, "lifetime_ps": 83, "percent_of_heat": 0.6}], "heat_capacity_weighted_anharmonic_linewidth_percent_of_frequency": 0.48, "cubic_forces_at_classical_thermal_displacements_percent_of_harmonic": 17, "four_phonon_percent_of_heat_carrying_phonons_scattering": 11, "tunnelling_percent_of_conductivity": 0}, "structure": {"cell": {"a": 3.255, "c": 21.233}, "sites": [["B", "6c", 0, 0, 0.0396], ["Se", "6c", 0, 0, 0.2504]], "relaxed_in": "r²SCAN+rVV10", "starting_structure": "a calculated one from the Open Quantum Materials Database"}, "ground_state": {"method": "r²SCAN+rVV10", "program": "dft", "energy_above_hull_meV_per_atom": 12, "magnetic_order": "none"}, "notes_on_the_results": {"notes": ["The values by direction aren't settled, since the mesh of phonons is too coarse for them.", "The conductivity would be 16% higher without four-phonon scattering, and 13% lower in the relaxation-time approximation.", "Our own correction for the longest sound waves, which phono3py's mesh samples poorly, gives 4% of the conductivity.", "By the fitted force constants, the lowest optical mode at Γ is 132 cm⁻¹, moving the atoms mostly perpendicular to c, with 94% of its kinetic energy on Se; and the lowest mode of the waves that double the cell, at q = (0, 0, 3/2), is 24 cm⁻¹, moving the atoms mostly perpendicular to c, with 88% of its kinetic energy on Se and 12% on B. Under 40 cm⁻¹ the fit can be off by tens of cm⁻¹, and can hide a weak instability. A mode can be low because its atoms are heavy, so these shares needn't show which atom is held most loosely.", "A separate calculation of its harmonic spectrum, by frozen waves, found no imaginary mode at its own wavevectors.", "The remaining notes are on the crystal's structure and ground state.", "The crystal lies 12 meV per atom above another structure of this formula, one from our own calculations in space group C2/m."]}, "run_times": {"this_property": ["Drawing of randomly displaced supercells: 1 s on 4 vCPUs (AMD EPYC).", "r²SCAN+rVV10 single point, 32 runs: from 5 s (32 atoms, 12 k-points) to 17 s (32 atoms, 36 k-points) on 16 vCPUs (AMD EPYC), summing to 4.3 min.", "r²SCAN+rVV10 single point, 80 runs: from 8 s (20 atoms, 12 k-points) to 19 s (24 atoms, 20 k-points) on 4 vCPUs (AMD EPYC), summing to 17 min.", "r²SCAN DFPT permittivity and Born charges with their ground state (4 atoms, 196 k-points, further k-points of its own for the field's response): 28 s on 4 vCPUs (AMD EPYC).", "phono3py and FourPhonon, phonon Boltzmann transport with three-phonon scattering and randomly sampled four-phonon processes, after a fit of force constants to given forces (4 atoms, 3,969 three-phonon q-points): 5.0 min on 16 vCPUs (AMD EPYC).", "Together these used 3.7 vCPU-hours."]}}